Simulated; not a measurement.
{"formula": "Ag3AsS4", "space_group": "P-43n", "property": "large polarons", "method": {"name": "r²SCAN, by Fröhlich's model and Feynman's solution of it, from the band masses, the Born charges and the vibrations at Γ", "program": "dft", "known_error": "In our tests on six simple semiconductors and halides, the electrons' coupling lay within 20% of the value that follows from measurements in five (listed by Devreese, arXiv:cond-mat/0004497) and was half of it in CuCl (whose measured phonon we took from memory), and holes, edges of d or f bands and compounds of Pb, Bi or Po weren't tested."}, "notes": ["Spin–orbit coupling is left out. Where an edge is made of the levels of As, other than s levels, it can change that carrier's mass severalfold, and the other values change with the mass.", "Masses are in electron masses, at the polar phonons' energy from each band edge, and α is the Fröhlich coupling. The model leaves out short-range forces, which can trap a carrier whatever its α.", "The remaining notes are on the crystal's structure and ground state.", "r²SCAN puts Cu's and Ag's filled d levels too high, so such a compound's gap is typically 0.6 to 1.1 eV too narrow, and can close."], "caution": "Some of these results are doubtful; see the notes after them.", "structure": {"cell": {"a": 7.022}, "sites": [["Ag", "6c", 0.25, 0.5, 0], ["As", "2a", 0, 0, 0], ["S", "8e", 0.18, 0.18, 0.18]], "relaxed_in": "r²SCAN", "starting_structure": "a calculated one from the Open Quantum Materials Database"}, "values": {"electron_frohlich_coupling": null, "electron_polaron_binding_meV": null, "electron_polaron_mass_m_e": null, "hole_frohlich_coupling": null, "hole_polaron_binding_meV": null, "hole_polaron_mass_m_e": null, "mean_longitudinal_polar_phonon_meV": null}, "ground_state": {"method": "r²SCAN", "program": "dft", "energy_above_hull_meV_per_atom": 34, "magnetic_order": "none"}, "notes_on_the_results": {"notes": ["A vibration at Γ is too near zero to tell whether the crystal would distort. It lies at 15i cm⁻¹, and its kinetic energy is 100% Ag.", "ε∞ is 7.44. What follows is for the undistorted crystal, and leaves out any vibration that stays imaginary with the long wave's own field. By the others, 1/ε∞ − 1/ε₀, as a mean over directions, is 0.0615. The longitudinal polar modes that screen most lie between 5 and 50 meV. One mean stands for them only roughly. Of all this, only ε∞ counts as a value.", "Electrons, at Γ: the conductivity mass is 0.23, and α uses ⟨√m⟩² = 0.23. Summed over the polar modes, α is 0.92, and with a mean phonon of 16 meV the length √(ħ/2mω) is 32.7 Å. The polaron is bound by 14.8 meV, and its mass is 0.27. None of these numbers for the electrons counts as a value, since the crystal may distort.", "Holes, at Γ: the conductivity mass is 0.69, and α uses ⟨√m⟩² = 0.64, over 3 bands. Summed over the polar modes, α is 1.55, and with a mean phonon of 16 meV the length √(ħ/2mω) is 19.4 Å. The polaron is bound by 25.1 meV, and its mass is 0.93. The bands' mixing, which is left out, would make the polaron heavier. By direction and band, the masses run from about 0.44 to 1.4 or more, so one mass stands for them only roughly. None of these numbers for the holes counts as a value, since the crystal may distort, and since in r²SCAN another valley at M, or a flat stretch of the band, lies within 0.05 eV of their edge, and the model leaves that out.", "With so narrow a calculated gap, ε∞ and a light band's mass can be far off, and the polarons' values with them.", "The remaining notes are on the crystal's structure and ground state.", "The crystal lies 34 meV per atom above another structure of this formula, a measured one (COD 1509825) in space group Pmn2_1."]}, "run_times": {"this_property": ["r²SCAN DFPT Γ-point phonons, permittivity and Born charges with their ground state (16 atoms, 108 k-points, further k-points of its own for the field's response): 76 s on 16 vCPUs (Intel Xeon).", "r²SCAN single point with band energies (16 atoms, 108 k-points, bands at 49 k-points): 21 s on 16 vCPUs (Intel Xeon).", "r²SCAN single point with band energies, 2 runs (16 atoms, 108 k-points, bands at 4 k-points): 15 to 17 s each on 4 vCPUs (Intel Xeon).", "Together these used 28 vCPU-minutes."]}}